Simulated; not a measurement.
{"formula": "C17H13FN2OS", "space_group": "P-1", "property": "Bader charges", "method": {"name": "r²SCAN+rVV10, with Bader's analysis of the density", "program": "our DFT code", "known_error": "In our tests on over 100 crystals, our DFT code's and VASP's mean charges of an element differed by 0.01 e in the median, and by about 0.3 e at most, in perchlorates, where our DFT code's match a calculation with all the electrons."}, "notes": ["Sites are numbered by element in the order of the structure's list, and are given only where an element's atoms differ by 0.05 e or more.", "A Bader charge is not an oxidation state: in a salt it's usually smaller, and in an alloy it also counts how the atoms share the space.", "Our own script averages the atoms' charges, and gives any maximum of the density on a bond between two like atoms of a non-metal or metalloid to those atoms."], "caution": "The crystal's structure or ground state is in some doubt; see the notes after the results.", "values": {"mean_charges_e": {"C": 0.18, "H": 0.1, "O": -1.21, "N": -1.3, "S": 0.04, "F": -0.69}, "charges_of_unlike_sites_e": {"C1": -0.03, "C2": -0.04, "C3": 0.0, "C4": -0.05, "C5": -0.04, "C6": -0.03, "C7": -0.03, "C8": 0.03, "C9": 0.67, "C10": -0.02, "C11": 0.36, "C12": -0.03, "C13": 0.47, "C14": 1.48, "C15": 0.04, "C16": -0.01, "C17": 0.36, "H1": 0.06, "H2": 0.06, "H3": 0.49, "H4": 0.06, "H5": 0.06, "H6": 0.05, "H7": 0.09, "H8": 0.06, "H9": 0.09, "H10": 0.12, "H11": 0.05, "H12": 0.07, "H13": 0.09}, "mean_basin_volumes_Å3": {"C": 10.0, "H": 6.0, "O": 18.6, "N": 12.6, "S": 30.4, "F": 14.6}}, "structure": {"cell": {"a": 5.864, "b": 10.764, "c": 11.298, "alpha": 83.5, "beta": 77.25, "gamma": 76.36}, "sites": [["C", "2i", -0.0214, 0.0535, 0.1615], ["C", "2i", 0.1285, 0.1362, 0.6606], ["C", "2i", 0.0593, 0.9226, 0.3431], ["C", "2i", 0.107, 0.0206, 0.254], ["C", "2i", 0.1996, 1.0101, 0.8441], ["C", "2i", 0.1916, 0.6536, 0.0475], ["C", "2i", 0.2542, 0.1038, 0.7541], ["C", "2i", 0.2061, 0.8876, 0.4338], ["C", "2i", 0.2484, 0.5814, 0.6016], ["C", "2i", 0.2615, 0.6042, 0.9335], ["C", "2i", 0.2402, 0.78, 0.5079], ["C", "2i", 0.3331, 0.7226, 0.085], ["C", "2i", 0.3906, 0.309, 0.1038], ["C", "2i", 0.4068, 0.7573, 0.5927], ["C", "2i", 0.4719, 0.623, 0.855], ["C", "2i", 0.4545, 0.2588, 0.9907], ["C", "2i", 0.4498, 0.4292, 0.2687], ["H", "2i", 0.0141, 0.13, 0.094], ["H", "2i", 0.0282, 0.6378, 0.1082], ["H", "2i", 0.0429, 0.6457, 0.4715], ["H", "2i", 0.1848, 0.2026, 0.5869], ["H", "2i", 0.1526, 0.5502, 0.9035], ["H", "2i", 0.2988, 0.9835, 0.9169], ["H", "2i", 0.2447, 0.0704, 0.2594], ["H", "2i", 0.2781, 0.7619, 0.1737], ["H", "2i", 0.2676, 0.4198, 0.3093], ["H", "2i", 0.3137, 0.9545, 0.4425], ["H", "2i", 0.3982, 0.1509, 0.7549], ["H", "2i", 0.3391, 0.2068, 0.9636], ["H", "2i", 0.4567, 0.5302, 0.2626], ["O", "2i", 0.4661, 0.176, 0.3879], ["N", "2i", 0.1511, 0.6692, 0.5207], ["N", "2i", 0.3965, 0.6356, 0.648], ["S", "2i", 0.2025, 0.4338, 0.6382], ["F", "2i", 0.1829, 0.2923, 0.1768]], "relaxed_in": "r²SCAN+rVV10", "starting_structure": "a measured one from the Crystallography Open Database"}, "ground_state": {"method": "r²SCAN+rVV10", "program": "our DFT code", "energy_above_hull_meV_per_atom": 225, "magnetic_order": "none"}, "notes_on_the_results": {"notes": ["The remaining notes are on the crystal's structure and ground state.", "The crystal's relaxation moved far from the starting structure.", "Its volume ends 8% smaller and its cell's a ends 9% shorter than in the measured structure from which it began. The calculation leaves out thermal and zero-point expansion.", "In our tests on crystals of molecules, so narrow a gap in r²SCAN+rVV10 was typically 25 to 40% narrower than HSE06's, which may itself be too narrow."]}, "run_times": {"this_property": ["Our DFT code, r²SCAN+rVV10 single point with Bader charges (70 atoms, 72 k-points): 1.7 min on 16 vCPUs (Intel Xeon)."]}}